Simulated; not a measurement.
{"series": "Scattering at the faces of W (bcc), with a sheet of hexagonal BN", "what_changes": "the face", "about": "These values are gathered from the members' own records, and the series may have further members that aren't given here. A pair of members is compared in the methods that have both. The methods disagree on it if two put it in opposite orders, each by more than any stated margin, and it's otherwise too close to tell if one is within that margin. Signs are counted likewise. A percentage is null where the mean size is within the margin. Agreement between methods doesn't show that they're right.", "quantities": [{"quantity": "drift_lost", "methods_and_checks": ["Plane-wave PAW DFT in the DFT code gave the probabilities with which the face reflects each Bloch state at the Fermi level of a half-infinite crystal into each other one. Boltzmann's equation then gave what that costs a current along the face, with the crystal's own band velocities and one mean free path for all states. Nothing is fitted. Structures were relaxed in r²SCAN (with rVV10 under a sheet), in cells about 1 nm wide, but for steps and ordered layers. A learned potential first relaxed any defects and roughness, and annealed or melted any cover that was laid at random, which may have ordered. All methods share those structures. Faces and their endings were chosen by their geometry, and not by their energies. drift_lost is 0 for a face that keeps every electron's velocity along it, and 1 for a diffuse one, and it passes 1 where electrons are turned back. One minus it is the specularity that gives a thick film the same resistivity under Fuchs' boundary condition on this crystal's own Fermi surface. That isn't the one that the free-electron formula would fit, nor the share that keeps its wavevector. The added resistivity times the thickness is for one such face on a film that is much thicker than the mean free path, and doesn't depend on that path. Both are means over the current's directions in the face, unless one is named. A point defect's cross-section is the rise in drift_lost over the flat bare face's, times the area for each defect. The atoms are frozen. Left out are roughness on scales beyond the cell, any conduction by surface states or by a covering layer itself, collisions while an electron lingers at the face, and a thin film's own quantised bands. This method missed its lab check. The main method differed from 14 measured rises in resistivity of thin single-crystal films, of 6 elemental metals, by a factor of 1.8 on average (all too low), with a guessed roughness or cover and the other face diffuse. In the one magnet it was over fourfold too low. It differed from 12 measured effects of covering or roughening a face by a factor of 2.0 on average, and on differences between one metal's covers did hardly better than predicting none. Nearly all of those measurements are from one laboratory. No compound has a firm check. Earlier calculations of scattering at faces missed too. For adsorbates in eight small cells, a cutoff of 570 eV, a thicker slab and a denser self-consistent mesh each moved drift_lost by at most 1.5%, four times the summed k-points by at most 3% (but one bare face's by 7%), and a deeper and finer relaxation by at most 6%. Cells 1.5 times as wide moved it by at most 3% for four rough faces and by +13% for an oxidised one, and raised four lone adsorbates' cross-sections by 0 to 23%. A smearing of 0.2 eV can itself change a face's reflections. Quantum wave packets, in tight-binding models fitted to DFT, were run on wide unrelaxed films 4 to 10 nm thick, with a lifetime of 15 fs. Their rise over the bulk's resistivity was the following multiple of this model's for the same finite film: 1.07 to 1.4 for rough Cu(111) and Cu(100), 1.4 to 1.6 for rough Rh(111), 1.6 to 2.4 for rough Mo(100), 0.8 to 0.9 for flat Cu(111), 1.2 to 1.3 for flat Rh(111), and 1.6 to 1.9 for flat Mo(100). On flat Cu(100) they gave a rise of 2 to 4%, where this model gives under 0.5%."], "members": [{"member": "W(110)", "note": "To fit this cell, the sheet's lattice was turned by 23.5° from the face's shortest vector, and strained by +2.3% and -2.6%. A real sheet may have another angle and a longer moiré, and scatter otherwise.", "r²SCAN": 0.042, "PBEsol": 0.063, "LAK": 0.029, "PBEsol+SOC": 0.068}, {"member": "W(100)", "note": "To fit this cell, the sheet's lattice was turned by 29.0° from the face's shortest vector, and strained by +1.2% and -2.6%. A real sheet may have another angle and a longer moiré, and scatter otherwise. In this cell the flat bare face is reconstructed, with its outermost atoms 0.27 Å rms off the crystal's period. It may differ in another cell or when warm.", "r²SCAN": 0.766, "PBEsol": 0.804, "LAK": 0.755, "PBEsol+SOC": 0.738}], "agreement": {"margin": 0.02, "all methods": {"on_each_member's_sign": {"agree": 2, "disagree": 0}, "on_each_pair's_order": {"agree": 1, "disagree": 0}}, "PBEsol against r²SCAN": {"on_each_member's_sign": {"agree": 2, "disagree": 0}, "on_each_pair's_order": {"agree": 1, "disagree": 0}, "mean_difference": 0.0295, "mean_absolute_difference_as_percent_of_the_mean_size": 7.3, "mean_absolute_difference_in_changes_between_members_as_percent_of_their_mean_size": 2.3}, "LAK against r²SCAN": {"on_each_member's_sign": {"agree": 2, "disagree": 0}, "on_each_pair's_order": {"agree": 1, "disagree": 0}, "mean_difference": -0.012, "mean_absolute_difference_as_percent_of_the_mean_size": 3.0, "mean_absolute_difference_in_changes_between_members_as_percent_of_their_mean_size": 0.3}, "PBEsol+SOC against r²SCAN": {"on_each_member's_sign": {"agree": 2, "disagree": 0}, "on_each_pair's_order": {"agree": 1, "disagree": 0}, "mean_difference": -0.001, "mean_absolute_difference_as_percent_of_the_mean_size": 6.7, "mean_absolute_difference_in_changes_between_members_as_percent_of_their_mean_size": 7.5}}}, {"quantity": "one face's added resistivity times the film's thickness, in µΩ cm nm", "methods_and_checks": ["Plane-wave PAW DFT in the DFT code gave the probabilities with which the face reflects each Bloch state at the Fermi level of a half-infinite crystal into each other one. Boltzmann's equation then gave what that costs a current along the face, with the crystal's own band velocities and one mean free path for all states. Nothing is fitted. Structures were relaxed in r²SCAN (with rVV10 under a sheet), in cells about 1 nm wide, but for steps and ordered layers. A learned potential first relaxed any defects and roughness, and annealed or melted any cover that was laid at random, which may have ordered. All methods share those structures. Faces and their endings were chosen by their geometry, and not by their energies. drift_lost is 0 for a face that keeps every electron's velocity along it, and 1 for a diffuse one, and it passes 1 where electrons are turned back. One minus it is the specularity that gives a thick film the same resistivity under Fuchs' boundary condition on this crystal's own Fermi surface. That isn't the one that the free-electron formula would fit, nor the share that keeps its wavevector. The added resistivity times the thickness is for one such face on a film that is much thicker than the mean free path, and doesn't depend on that path. Both are means over the current's directions in the face, unless one is named. A point defect's cross-section is the rise in drift_lost over the flat bare face's, times the area for each defect. The atoms are frozen. Left out are roughness on scales beyond the cell, any conduction by surface states or by a covering layer itself, collisions while an electron lingers at the face, and a thin film's own quantised bands. This method missed its lab check. The main method differed from 14 measured rises in resistivity of thin single-crystal films, of 6 elemental metals, by a factor of 1.8 on average (all too low), with a guessed roughness or cover and the other face diffuse. In the one magnet it was over fourfold too low. It differed from 12 measured effects of covering or roughening a face by a factor of 2.0 on average, and on differences between one metal's covers did hardly better than predicting none. Nearly all of those measurements are from one laboratory. No compound has a firm check. Earlier calculations of scattering at faces missed too. For adsorbates in eight small cells, a cutoff of 570 eV, a thicker slab and a denser self-consistent mesh each moved drift_lost by at most 1.5%, four times the summed k-points by at most 3% (but one bare face's by 7%), and a deeper and finer relaxation by at most 6%. Cells 1.5 times as wide moved it by at most 3% for four rough faces and by +13% for an oxidised one, and raised four lone adsorbates' cross-sections by 0 to 23%. A smearing of 0.2 eV can itself change a face's reflections. Quantum wave packets, in tight-binding models fitted to DFT, were run on wide unrelaxed films 4 to 10 nm thick, with a lifetime of 15 fs. Their rise over the bulk's resistivity was the following multiple of this model's for the same finite film: 1.07 to 1.4 for rough Cu(111) and Cu(100), 1.4 to 1.6 for rough Rh(111), 1.6 to 2.4 for rough Mo(100), 0.8 to 0.9 for flat Cu(111), 1.2 to 1.3 for flat Rh(111), and 1.6 to 1.9 for flat Mo(100). On flat Cu(100) they gave a rise of 2 to 4%, where this model gives under 0.5%."], "members": [{"member": "W(110)", "note": "To fit this cell, the sheet's lattice was turned by 23.5° from the face's shortest vector, and strained by +2.3% and -2.6%. A real sheet may have another angle and a longer moiré, and scatter otherwise.", "r²SCAN": 0.61, "PBEsol": 0.85, "LAK": 0.48, "PBEsol+SOC": 1.06}, {"member": "W(100)", "note": "To fit this cell, the sheet's lattice was turned by 29.0° from the face's shortest vector, and strained by +1.2% and -2.6%. A real sheet may have another angle and a longer moiré, and scatter otherwise. In this cell the flat bare face is reconstructed, with its outermost atoms 0.27 Å rms off the crystal's period. It may differ in another cell or when warm.", "r²SCAN": 14.89, "PBEsol": 13.91, "LAK": 17.32, "PBEsol+SOC": 14.91}], "agreement": {"margin": 0.3, "all methods": {"on_each_member's_sign": {"agree": 2, "disagree": 0}, "on_each_pair's_order": {"agree": 1, "disagree": 0}}, "PBEsol against r²SCAN": {"on_each_member's_sign": {"agree": 2, "disagree": 0}, "on_each_pair's_order": {"agree": 1, "disagree": 0}, "mean_difference": -0.37, "mean_absolute_difference_as_percent_of_the_mean_size": 7.9, "mean_absolute_difference_in_changes_between_members_as_percent_of_their_mean_size": 8.5}, "LAK against r²SCAN": {"on_each_member's_sign": {"agree": 2, "disagree": 0}, "on_each_pair's_order": {"agree": 1, "disagree": 0}, "mean_difference": 1.15, "mean_absolute_difference_as_percent_of_the_mean_size": 16.5, "mean_absolute_difference_in_changes_between_members_as_percent_of_their_mean_size": 17.9}, "PBEsol+SOC against r²SCAN": {"on_each_member's_sign": {"agree": 2, "disagree": 0}, "on_each_pair's_order": {"agree": 1, "disagree": 0}, "mean_difference": 0.235, "mean_absolute_difference_as_percent_of_the_mean_size": 3.0, "mean_absolute_difference_in_changes_between_members_as_percent_of_their_mean_size": 3.0}}}]}